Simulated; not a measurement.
{"material": "PdTe on ZnO(000-1)", "family": "contacts to zinc oxide and gallium oxide", "design": {"semiconductor": "ZnO", "face": "(000-1)", "contact": "PdTe"}, "name": "PdTe on ZnO(000-1)", "semiconductor": "ZnO", "semiconductor_face": "(000-1)", "contact": "PdTe", "contact_structure": "relaxed from COD 1538227", "contact_space_group": "P6_3/mmc", "spin": "none, so any magnetic order is left out", "terminating_element": null, "segregated_element": null, "method": "Periodic cells of alternating semiconductor and contact, each with two interfaces and its own orientation of the contact, which takes the strain. The learned potential PET-MAD chose each cell's endings and arrangement. Our DFT code then relaxed all but the semiconductor's middle in r²SCAN (PAW, 480 eV). A barrier joins r²SCAN's Fermi level to the bulk's HSE06 band edges through the electrostatic potential in that middle, with spin–orbit coupling in the valence edge. It is the named face's, and the interface energy is the mean of that face's and the opposite one's. The interface energy is against the bulk semiconductor and the strained contact, whose strain energy is the learned potential's, at the chemical potentials given, which are in the middle of any range that is left free, and against the pure element for any added atoms. That with no reservoir has each cell at the potentials that favour it least, of those that the two crystals allow. A relaxation has settled once its forces are under 0.12 eV/Å and the next step promises under 0.03 eV, or once they are under 0.35 eV/Å and two steps have gained under 0.03 eV.", "check_against_measurements": {"summary": "This method failed its comparison with measurements on such contacts. Against published electron barriers of 28 contacts on ZnO and β-Ga₂O₃, it was 0.57 eV off (root mean square), and 0.28 eV too low on average. The difference between two contacts was 0.75 eV off, which is worse than the 0.25 eV of predicting none, as it makes barriers vary with the metal far more than measured ones do. Compounds and interface energies are unchecked. That comparison came before the search was made to favour stoichiometric faces, and a rerun of most of its cases was still worse than predicting none. The calculated gaps of ZnO and β-Ga₂O₃ are only 2.50 and 4.19 eV, against a measured 3.35 (as quoted in Allen's thesis, University of Canterbury, 2008) and 4.88 (as quoted by Mock et al., Physical Review B 96, 245205, 2017), so hole barriers are probably too low. So these values are this method's, and aren't known to be a real contact's.", "properties": {}}, "notes": ["on this polar face the barrier is rough, as the potential's slope in the semiconductor's middle is followed in a straight line to the face", "every interface is clean and at 0 K; the search lets the outer 3 to 4 Å of each crystal mix, which for a reactive metal can take up most or all of the contact, as that may be only 11 Å thick", "the search is short and can miss the lowest arrangement, and the barriers have no image lowering or band bending", "the k-mesh is shifted to leave out the zone's centre, so states at a band's very edge aren't sampled; a negative barrier means that the Fermi level lies in the band, and its size is rough", "VASP supplied the band edges' small steps from the k-mesh to the true extrema, and the spin–orbit shift", "in choosing the cells, any more or less O than a stoichiometric face has was priced at whichever end of the semiconductor's range of chemical potentials favours it least", "the search could add or remove outer atoms, so the element that meets the contact needn't be the one that usually ends this face"], "caution": "Some of these results are doubtful; see the notes after them.", "electron_barrier_eV": 1.41, "hole_barrier_eV": 1.09, "hse06_band_gap_eV": 2.5, "interface_energy_J_per_m2": 1.19, "interface_energy_with_no_reservoir_J_per_m2": 1.28, "values_are": "means over the cells", "cells_without_a_result": 0, "barrier_standard_error_eV": 0.24, "barrier_standard_error_is": "from these cells' scatter", "chemical_potentials_against_the_elements_eV": {"Zn": -1.64, "O": -1.64, "Pd": -0.36, "Te": -0.36}, "cells": [{"contact_face": "(0001)", "contact_strains_percent": [2.4, 2.4], "area_angstrom2": 63.6, "formula": "O63Pd20Te24Zn63", "electron_barrier_eV": 1.17, "hole_barrier_eV": 1.33, "interface_energy_J_per_m2": 1.11, "rough_electron_barrier_at_the_opposite_face_eV": -0.26, "k_mesh": [4, 4, 1], "largest_force_eV_per_angstrom": 0.066, "relaxation_settled": true, "thickest_mixed_layer_angstrom": 0.0, "contact_atoms": 44, "contact_atoms_over_3.6_angstrom_from_the_semiconductors": 36, "structure_from_the_learned_potential": {"lattice_angstrom": [[6.478, 5.61, 0.0], [-8.097, 2.805, 0.0], [-3.999, -0.449, 39.86]], "species": ["Te", "Te", "Te", "Te", "Pd", "Pd", "Pd", "Pd", "Te", "Te", "Te", "Te", "Zn", "Zn", "Zn", "Zn", "Zn", "O", "Zn", "O", "Zn", "O", "O", "O", "O", "O", "Zn", "Zn", "Zn", "Zn", "Zn", "Zn", "Zn", "O", "O", "O", "O", "O", "O", "O", "Zn", "Zn", "Zn", "Zn", "Zn", "Zn", "Zn", "O", "O", "O", "O", "O", "O", "O", "Zn", "Zn", "Zn", "Zn", "Zn", "Zn", "Zn", "O", "O", "O", "O", "O", "O", "O", "Zn", "Zn", "Zn", "Zn", "Zn", "Zn", "Zn", "O", "O", "O", "O", "O", "O", "O", "Zn", "Zn", "Zn", "Zn", "Zn", "Zn", "Zn", "O", "O", "O", "O", "O", "O", "O", "Zn", "Zn", "Zn", "Zn", "Zn", "Zn", "Zn", "O", "O", "O", "O", "O", "O", "O", "Zn", "Zn", "Zn", "Zn", "Zn", "Zn", "Zn", "O", "O", "O", "O", "O", "O", "O", "Zn", "Zn", "Zn", "Zn", "Zn", "Zn", "Zn", "O", "O", "O", "O", "O", "O", "O", "Te", "Te", "Te", "Te", "Pd", "Pd", "Pd", "Pd", "Te", "Te", "Te", "Te", "Pd", "Pd", "Pd", "Pd", "Te", "Te", "Te", "Te", "Pd", "Pd", "Pd", "Pd", "Te", "Te", "Te", "Te", "Pd", "Pd", "Pd", "Pd"], "cartesian_positions_angstrom": [[-4.08, 2.285, -15.904], [-0.855, 5.182, -15.902], [0.037, 0.946, -15.889], [3.23, 3.74, -15.763], [-2.518, 0.497, -14.384], [0.001, 7.478, -14.419], [-3.171, 4.752, -14.384], [0.844, 3.177, -14.372], [1.432, 5.496, -13.087], [-1.621, 2.812, -13.338], [-2.438, 7.242, -13.082], [-5.467, 4.1, -13.092], [-1.674, 8.358, -10.714], [3.169, 5.636, -10.768], [-1.62, 2.816, -10.706], [-4.889, 2.897, -10.719], [1.642, 2.748, -10.766], [-1.676, 0.923, -10.143], [-3.187, 5.676, -10.776], [-6.583, 3.717, -10.054], [0.087, 5.607, -10.714], [3.241, 3.75, -10.182], [-3.232, 3.815, -10.144], [1.643, 6.667, -10.054], [0.05, 3.715, -10.145], [-1.533, 6.481, -10.05], [-1.633, 0.932, -8.127], [-6.502, 3.738, -8.068], [-3.239, 3.765, -8.129], [1.626, 6.579, -8.068], [3.24, 3.747, -8.15], [0.016, 3.739, -8.128], [-1.598, 6.533, -8.068], [0.025, 5.599, -7.5], [-3.246, 5.626, -7.522], [1.633, 2.816, -7.523], [3.236, 5.605, -7.523], [-1.618, 2.813, -7.55], [-4.852, 2.842, -7.502], [-0.026, -0.004, -7.501], [-4.854, 2.816, -5.506], [-3.243, 5.614, -5.524], [-1.62, 2.808, -5.541], [0.005, 5.605, -5.506], [-0.009, 0.003, -5.506], [1.623, 2.811, -5.525], [3.24, 5.608, -5.525], [-6.481, 3.745, -4.919], [3.239, 3.743, -4.917], [-3.23, 3.746, -4.919], [-1.619, 6.544, -4.92], [-1.627, 0.945, -4.919], [-0.001, 3.734, -4.92], [1.623, 6.55, -4.919], [-6.478, 3.74, -2.929], [3.239, 3.74, -2.929], [-3.239, 3.74, -2.929], [-1.619, 6.545, -2.929], [-1.619, 0.935, -2.929], [0.0, 3.74, -2.929], [1.619, 6.545, -2.929], [-4.858, 2.805, -2.296], [-3.239, 5.61, -2.296], [-1.619, 2.805, -2.296], [0.0, 5.61, -2.296], [0.0, 0.0, -2.296], [1.619, 2.805, -2.296], [3.239, 5.61, -2.296], [-4.858, 2.805, -0.316], [-3.239, 5.61, -0.316], [-1.619, 2.805, -0.316], [0.0, 5.61, -0.316], [0.0, 0.0, -0.316], [1.619, 2.805, -0.316], [3.239, 5.61, -0.316], [-6.478, 3.74, 0.316], [3.239, 3.74, 0.316], [-3.239, 3.74, 0.316], [-1.619, 6.545, 0.316], [-1.619, 0.935, 0.316], [0.0, 3.74, 0.316], [1.619, 6.545, 0.316], [-6.478, 3.74, 2.296], [3.239, 3.74, 2.296], [-3.239, 3.74, 2.296], [-1.619, 6.545, 2.296], [-1.619, 0.935, 2.296], [0.0, 3.74, 2.296], [1.619, 6.545, 2.296], [-4.858, 2.805, 2.929], [-3.239, 5.61, 2.929], [-1.619, 2.805, 2.929], [0.0, 5.61, 2.929], [0.0, 0.0, 2.929], [1.619, 2.805, 2.929], [3.239, 5.61, 2.929], [-4.859, 2.802, 4.915], [-3.242, 5.604, 4.915], [-1.622, 2.808, 4.914], [-0.002, 5.605, 4.897], [0.006, -0.008, 4.914], [1.619, 2.798, 4.915], [3.232, 5.6, 4.914], [-6.476, 3.737, 5.534], [3.237, 3.733, 5.534], [-3.243, 3.737, 5.534], [-1.612, 6.533, 5.534], [-1.621, 0.931, 5.501], [0.001, 3.747, 5.533], [1.607, 6.537, 5.533], [-1.606, 6.517, 7.511], [1.594, 6.532, 7.51], [0.008, 3.753, 7.511], [-1.621, 0.926, 7.479], [3.236, 3.721, 7.527], [-6.47, 3.734, 7.528], [-3.248, 3.737, 7.528], [-1.602, 2.803, 8.076], [3.223, 5.615, 8.076], [-1.625, 8.387, 8.076], [-4.858, 2.774, 8.124], [1.598, 2.806, 8.125], [-3.222, 5.614, 8.124], [-0.001, 5.602, 8.265], [3.332, 5.55, 10.049], [6.467, 5.704, 10.05], [-1.712, 2.735, 10.049], [-3.303, 5.594, 10.134], [-4.834, 2.846, 10.134], [1.652, 2.74, 10.134], [-0.001, 5.596, 10.231], [-3.215, 3.75, 10.601], [-6.475, 3.692, 10.602], [3.203, 3.741, 10.601], [-1.623, 0.924, 10.626], [-0.03, 3.696, 10.86], [-1.633, 6.57, 10.857], [1.657, 6.523, 10.862], [-1.666, 7.32, 12.863], [2.329, 6.165, 12.862], [-0.663, 3.279, 12.861], [-4.857, 4.65, 13.04], [0.001, 5.584, 14.122], [4.074, 4.142, 14.159], [-3.283, 2.775, 14.161], [0.831, 1.419, 14.162], [-1.618, 0.911, 15.398], [-2.404, 5.039, 15.59], [1.688, 3.772, 15.594], [-5.74, 2.346, 15.594], [-3.234, 2.794, 17.016], [0.832, 1.399, 17.016], [0.008, 5.598, 16.998], [4.061, 4.187, 17.01], [-0.791, 3.264, 18.4], [-4.829, 4.666, 18.431], [2.445, 6.065, 18.393], [-1.598, 7.482, 18.388], [-3.213, 2.799, 19.82], [0.842, 1.391, 19.818], [0.029, 5.612, 19.809], [4.077, 4.203, 19.801], [-1.592, 0.947, 21.217], [-5.635, 2.338, 21.212], [1.634, 3.741, 21.225], [-2.396, 5.149, 21.218], [-3.204, 2.826, 22.645], [0.826, 1.426, 22.639], [0.022, 5.61, 22.635], [4.072, 4.225, 22.605]]}, "structure_relaxed_in_r2scan": {"lattice_angstrom": [[6.478, 5.61, 0.0], [-8.097, 2.805, 0.0], [-4.009, -0.488, 39.865]], "species": ["Te", "Te", "Te", "Te", "Pd", "Pd", "Pd", "Pd", "Te", "Te", "Te", "Te", "Zn", "Zn", "Zn", "Zn", "Zn", "O", "Zn", "O", "Zn", "O", "O", "O", "O", "O", "Zn", "Zn", "Zn", "Zn", "Zn", "Zn", "Zn", "O", "O", "O", "O", "O", "O", "O", "Zn", "Zn", "Zn", "Zn", "Zn", "Zn", "Zn", "O", "O", "O", "O", "O", "O", "O", "Zn", "Zn", "Zn", "Zn", "Zn", "Zn", "Zn", "O", "O", "O", "O", "O", "O", "O", "Zn", "Zn", "Zn", "Zn", "Zn", "Zn", "Zn", "O", "O", "O", "O", "O", "O", "O", "Zn", "Zn", "Zn", "Zn", "Zn", "Zn", "Zn", "O", "O", "O", "O", "O", "O", "O", "Zn", "Zn", "Zn", "Zn", "Zn", "Zn", "Zn", "O", "O", "O", "O", "O", "O", "O", "Zn", "Zn", "Zn", "Zn", "Zn", "Zn", "Zn", "O", "O", "O", "O", "O", "O", "O", "Zn", "Zn", "Zn", "Zn", "Zn", "Zn", "Zn", "O", "O", "O", "O", "O", "O", "O", "Te", "Te", "Te", "Te", "Pd", "Pd", "Pd", "Pd", "Te", "Te", "Te", "Te", "Pd", "Pd", "Pd", "Pd", "Te", "Te", "Te", "Te", "Pd", "Pd", "Pd", "Pd", "Te", "Te", "Te", "Te", "Pd", "Pd", "Pd", "Pd"], "cartesian_positions_angstrom": [[-4.055, 2.268, -15.94], [-0.851, 5.239, -15.959], [0.079, 0.955, -15.92], [3.237, 3.748, -15.776], [-2.552, 0.498, -14.387], [0.004, 7.473, -14.421], [-3.149, 4.779, -14.385], [0.876, 3.124, -14.361], [1.399, 5.46, -13.075], [-1.615, 2.807, -13.363], [-2.442, 7.269, -13.096], [-5.438, 4.086, -13.107], [-1.678, 8.357, -10.725], [3.161, 5.631, -10.781], [-1.624, 2.807, -10.738], [-4.893, 2.89, -10.723], [1.639, 2.747, -10.795], [-1.685, 0.917, -10.138], [-3.188, 5.671, -10.788], [-6.591, 3.716, -10.061], [0.079, 5.601, -10.732], [3.239, 3.744, -10.186], [-3.231, 3.809, -10.144], [1.641, 6.665, -10.052], [0.044, 3.702, -10.139], [-1.535, 6.476, -10.055], [-1.636, 0.931, -8.142], [-6.505, 3.738, -8.089], [-3.24, 3.763, -8.146], [1.624, 6.576, -8.083], [3.238, 3.744, -8.169], [0.014, 3.735, -8.145], [-1.599, 6.532, -8.085], [0.022, 5.595, -7.492], [-3.248, 5.624, -7.515], [1.632, 2.813, -7.515], [3.234, 5.6, -7.514], [-1.621, 2.81, -7.539], [-4.855, 2.842, -7.495], [-0.028, -0.005, -7.494], [-4.854, 2.817, -5.513], [-3.244, 5.614, -5.531], [-1.62, 2.808, -5.546], [0.005, 5.605, -5.511], [-0.009, 0.003, -5.512], [1.623, 2.811, -5.531], [3.239, 5.608, -5.53], [-6.482, 3.745, -4.912], [3.238, 3.742, -4.908], [-3.23, 3.746, -4.912], [-1.619, 6.543, -4.912], [-1.627, 0.944, -4.912], [-0.002, 3.733, -4.912], [1.623, 6.551, -4.912], [-6.478, 3.74, -2.929], [3.239, 3.74, -2.929], [-3.239, 3.74, -2.929], [-1.619, 6.545, -2.929], [-1.619, 0.935, -2.929], [0.0, 3.74, -2.929], [1.619, 6.545, -2.929], [-4.858, 2.805, -2.296], [-3.239, 5.61, -2.296], [-1.619, 2.805, -2.296], [0.0, 5.61, -2.296], [0.0, 0.0, -2.296], [1.619, 2.805, -2.296], [3.239, 5.61, -2.296], [-4.858, 2.805, -0.316], [-3.239, 5.61, -0.316], [-1.619, 2.805, -0.316], [0.0, 5.61, -0.316], [0.0, 0.0, -0.316], [1.619, 2.805, -0.316], [3.239, 5.61, -0.316], [-6.478, 3.74, 0.316], [3.239, 3.74, 0.316], [-3.239, 3.74, 0.316], [-1.619, 6.545, 0.316], [-1.619, 0.935, 0.316], [0.0, 3.74, 0.316], [1.619, 6.545, 0.316], [-6.478, 3.74, 2.296], [3.239, 3.74, 2.296], [-3.239, 3.74, 2.296], [-1.619, 6.545, 2.296], [-1.619, 0.935, 2.296], [0.0, 3.74, 2.296], [1.619, 6.545, 2.296], [-4.858, 2.805, 2.929], [-3.239, 5.61, 2.929], [-1.619, 2.805, 2.929], [0.0, 5.61, 2.929], [0.0, 0.0, 2.929], [1.619, 2.805, 2.929], [3.239, 5.61, 2.929], [-4.858, 2.803, 4.919], [-3.241, 5.606, 4.919], [-1.621, 2.811, 4.918], [-0.001, 5.606, 4.898], [0.008, -0.007, 4.918], [1.62, 2.8, 4.919], [3.231, 5.6, 4.918], [-6.475, 3.738, 5.534], [3.238, 3.733, 5.534], [-3.242, 3.738, 5.533], [-1.611, 6.532, 5.532], [-1.62, 0.932, 5.492], [0.003, 3.749, 5.532], [1.606, 6.538, 5.531], [-1.605, 6.516, 7.513], [1.592, 6.536, 7.512], [0.01, 3.758, 7.513], [-1.62, 0.929, 7.471], [3.236, 3.721, 7.533], [-6.468, 3.738, 7.534], [-3.25, 3.74, 7.531], [-1.601, 2.804, 8.068], [3.224, 5.618, 8.067], [-1.627, 8.388, 8.068], [-4.857, 2.775, 8.129], [1.597, 2.808, 8.129], [-3.22, 5.615, 8.131], [0.0, 5.604, 8.274], [3.343, 5.552, 10.035], [6.467, 5.715, 10.037], [-1.716, 2.733, 10.036], [-3.303, 5.595, 10.143], [-4.833, 2.851, 10.142], [1.652, 2.747, 10.142], [0.004, 5.601, 10.237], [-3.211, 3.751, 10.604], [-6.477, 3.694, 10.594], [3.204, 3.748, 10.598], [-1.62, 0.928, 10.636], [-0.039, 3.701, 10.874], [-1.628, 6.581, 10.876], [1.67, 6.519, 10.876], [-1.679, 7.292, 12.863], [2.314, 6.192, 12.866], [-0.667, 3.292, 12.858], [-4.875, 4.646, 13.067], [0.0, 5.586, 14.101], [4.074, 4.148, 14.141], [-3.276, 2.796, 14.162], [0.826, 1.432, 14.153], [-1.607, 0.92, 15.369], [-2.376, 5.034, 15.602], [1.695, 3.814, 15.567], [-5.76, 2.348, 15.608], [-3.292, 2.802, 17.022], [0.783, 1.394, 17.011], [-0.009, 5.602, 16.996], [4.045, 4.166, 16.998], [-0.834, 3.259, 18.362], [-4.878, 4.662, 18.399], [2.398, 6.048, 18.359], [-1.62, 7.478, 18.381], [-3.218, 2.805, 19.822], [0.836, 1.391, 19.816], [0.022, 5.611, 19.804], [4.09, 4.172, 19.781], [-1.575, 0.936, 21.223], [-5.605, 2.334, 21.239], [1.637, 3.743, 21.229], [-2.372, 5.141, 21.23], [-3.137, 2.794, 22.638], [0.874, 1.452, 22.622], [0.089, 5.605, 22.617], [4.119, 4.234, 22.579]]}}, {"contact_face": "(10-10)", "contact_strains_percent": [3.2, -2.3], "area_angstrom2": 72.7, "formula": "O72Pd24Te24Zn72", "electron_barrier_eV": 1.65, "hole_barrier_eV": 0.85, "interface_energy_J_per_m2": 1.27, "rough_electron_barrier_at_the_opposite_face_eV": -0.41, "k_mesh": [6, 2, 1], "largest_force_eV_per_angstrom": 0.087, "relaxation_settled": true, "thickest_mixed_layer_angstrom": 0.0, "contact_atoms": 48, "contact_atoms_over_3.6_angstrom_from_the_semiconductors": 35, "structure_from_the_learned_potential": {"lattice_angstrom": [[4.858, 2.805, 0.0], [-6.478, 11.219, 0.0], [-1.439, 1.009, 38.532]], "species": ["Pd", "Pd", "Pd", "Pd", "Pd", "Pd", "Te", "Te", "Te", "Pd", "Te", "Te", "Te", "Zn", "Zn", "Zn", "Zn", "Zn", "Zn", "Zn", "Zn", "O", "O", "O", "O", "O", "O", "O", "O", "Zn", "Zn", "Zn", "Zn", "Zn", "Zn", "Zn", "Zn", "O", "O", "O", "O", "O", "O", "O", "O", "Zn", "Zn", "Zn", "Zn", "Zn", "Zn", "Zn", "Zn", "O", "O", "O", "O", "O", "O", "O", "O", "Zn", "Zn", "Zn", "Zn", "Zn", "Zn", "Zn", "Zn", "O", "O", "O", "O", "O", "O", "O", "O", "Zn", "Zn", "Zn", "Zn", "Zn", "Zn", "Zn", "Zn", "O", "O", "O", "O", "O", "O", "O", "O", "Zn", "Zn", "Zn", "Zn", "Zn", "Zn", "Zn", "Zn", "O", "O", "O", "O", "O", "O", "O", "O", "Zn", "Zn", "Zn", "Zn", "Zn", "Zn", "Zn", "Zn", "O", "O", "O", "O", "O", "O", "O", "O", "Zn", "Zn", "Zn", "Zn", "Zn", "Zn", "Zn", "Zn", "O", "O", "O", "O", "O", "O", "O", "O", "Zn", "Zn", "Zn", "Zn", "Zn", "Zn", "Zn", "Zn", "O", "O", "O", "O", "O", "O", "O", "O", "Pd", "Pd", "Pd", "Pd", "Pd", "Te", "Te", "Te", "Te", "Te", "Te", "Pd", "Pd", "Pd", "Pd", "Pd", "Pd", "Te", "Te", "Te", "Te", "Te", "Te", "Pd", "Pd", "Pd", "Pd", "Pd", "Pd", "Te", "Te", "Te", "Te", "Te", "Te"], "cartesian_positions_angstrom": [[-3.778, 11.597, -15.292], [-1.567, 7.783, -15.291], [-1.324, 13.024, -15.396], [2.922, 5.449, -15.292], [0.498, 4.046, -15.375], [0.882, 9.222, -15.387], [0.384, 1.514, -14.255], [-1.752, 5.214, -14.254], [-3.782, 9.048, -13.976], [-1.22, 10.52, -12.98], [-0.037, 8.195, -12.992], [-2.644, 12.705, -12.99], [1.656, 4.706, -12.862], [-4.885, 8.408, -10.778], [0.023, 5.606, -10.806], [1.618, 2.844, -10.807], [-3.157, 11.213, -10.753], [-1.593, 8.505, -10.756], [-3.266, 5.64, -10.651], [3.181, 5.586, -10.703], [-1.614, 14.001, -10.655], [-3.259, 9.348, -10.168], [-1.578, 12.159, -9.996], [0.014, 9.397, -9.997], [1.637, 0.956, -10.224], [3.256, 3.718, -10.073], [-1.602, 6.566, -10.224], [1.599, 6.584, -10.072], [-0.06, 3.716, -10.151], [-3.245, 9.352, -8.139], [-1.605, 12.157, -8.028], [0.003, 9.37, -8.028], [-4.849, 12.167, -8.17], [-1.609, 6.555, -8.17], [-0.014, 3.737, -8.139], [1.613, 6.555, -8.078], [3.239, 3.738, -8.079], [-6.455, 11.245, -7.514], [3.234, 5.613, -7.514], [-3.211, 5.625, -7.514], [-1.631, 8.41, -7.531], [-3.253, 11.222, -7.531], [-0.013, 5.608, -7.539], [1.606, 2.805, -7.539], [-4.836, 8.434, -7.464], [0.008, 11.227, -5.479], [-3.246, 11.222, -5.528], [1.63, 8.417, -5.516], [-1.623, 8.411, -5.528], [3.238, 5.612, -5.516], [-0.005, 5.609, -5.534], [0.005, 0.012, -5.517], [1.613, 2.805, -5.534], [-1.627, 12.163, -4.921], [1.622, 0.943, -4.917], [0.001, 9.344, -4.921], [-3.226, 9.361, -4.912], [1.614, 6.545, -4.923], [-1.614, 6.548, -4.916], [3.233, 3.74, -4.923], [0.001, 3.744, -4.922], [-1.619, 12.154, -2.929], [1.619, 0.935, -2.929], [0.0, 9.35, -2.929], [-3.239, 9.35, -2.929], [1.619, 6.545, -2.929], [-1.619, 6.545, -2.929], [3.239, 3.74, -2.929], [0.0, 3.74, -2.929], [0.0, 11.219, -2.296], [-3.239, 11.219, -2.296], [1.619, 8.415, -2.296], [-1.619, 8.415, -2.296], [3.239, 5.61, -2.296], [0.0, 5.61, -2.296], [0.0, 0.0, -2.296], [1.619, 2.805, -2.296], [0.0, 11.219, -0.316], [-3.239, 11.219, -0.316], [1.619, 8.415, -0.316], [-1.619, 8.415, -0.316], [3.239, 5.61, -0.316], [0.0, 5.61, -0.316], [0.0, 0.0, -0.316], [1.619, 2.805, -0.316], [-1.619, 12.154, 0.316], [1.619, 0.935, 0.316], [0.0, 9.35, 0.316], [-3.239, 9.35, 0.316], [1.619, 6.545, 0.316], [-1.619, 6.545, 0.316], [3.239, 3.74, 0.316], [0.0, 3.74, 0.316], [-1.619, 12.154, 2.296], [1.619, 0.935, 2.296], [0.0, 9.35, 2.296], [-3.239, 9.35, 2.296], [1.619, 6.545, 2.296], [-1.619, 6.545, 2.296], [3.239, 3.74, 2.296], [0.0, 3.74, 2.296], [0.0, 11.219, 2.929], [-3.239, 11.219, 2.929], [1.619, 8.415, 2.929], [-1.619, 8.415, 2.929], [3.239, 5.61, 2.929], [0.0, 5.61, 2.929], [0.0, 0.0, 2.929], [1.619, 2.805, 2.929], [-0.006, 11.225, 4.92], [-3.242, 11.214, 4.925], [1.619, 8.42, 4.907], [-1.632, 8.417, 4.912], [3.247, 5.601, 4.907], [-0.004, 5.604, 4.9], [0.005, -0.014, 4.92], [1.618, 2.787, 4.912], [-1.624, 12.148, 5.547], [1.615, 0.93, 5.546], [-0.003, 9.345, 5.513], [-3.242, 9.344, 5.546], [1.62, 6.542, 5.501], [-1.614, 6.542, 5.526], [3.235, 3.734, 5.513], [0.002, 3.741, 5.526], [-0.023, 9.344, 7.493], [3.228, 3.711, 7.493], [-1.598, 6.552, 7.505], [0.024, 3.744, 7.505], [-1.64, 12.135, 7.556], [1.618, 6.537, 7.465], [1.617, 0.919, 7.552], [-3.247, 9.345, 7.553], [-1.618, 2.806, 8.073], [-3.231, 5.6, 8.073], [-3.251, 11.206, 8.156], [-1.612, 8.398, 8.138], [-0.01, 11.189, 8.127], [1.614, 2.809, 8.139], [4.833, 2.801, 8.127], [0.021, 5.615, 8.148], [3.294, 5.569, 10.018], [1.622, 8.467, 10.018], [-1.669, 8.446, 10.154], [0.021, 11.188, 10.131], [1.629, 2.732, 10.155], [4.851, 2.821, 10.13], [-3.315, 11.167, 10.214], [0.022, 5.613, 10.129], [-3.265, 9.311, 10.694], [1.692, 6.577, 10.746], [1.58, 0.919, 10.698], [-0.01, 3.742, 10.666], [-1.615, 6.523, 10.666], [-1.631, 12.137, 10.633], [0.017, 9.286, 10.72], [3.202, 3.77, 10.721], [2.672, 4.1, 12.792], [0.038, 8.658, 12.79], [-0.135, 3.773, 12.795], [-1.644, 6.39, 12.795], [-1.364, 12.29, 12.726], [-2.787, 3.986, 12.856], [-4.058, 8.241, 13.611], [0.264, 0.76, 13.608], [-2.52, 11.622, 14.873], [1.309, 3.933, 14.945], [-0.786, 7.562, 14.945], [-0.431, 10.333, 16.007], [3.881, 2.854, 16.002], [1.282, 6.337, 16.226], [-2.887, 8.927, 15.996], [1.432, 1.433, 15.996], [-1.327, 4.83, 15.248], [-3.186, 6.111, 17.104], [-5.039, 10.167, 17.194], [-1.148, 2.579, 17.102], [-1.731, 9.585, 18.404], [2.583, 2.102, 18.404], [0.23, 5.73, 18.587], [-1.582, 12.162, 19.511], [2.566, 4.631, 19.63], [0.45, 8.303, 19.629], [-4.004, 10.764, 19.667], [0.152, 3.168, 19.547], [-2.026, 6.945, 19.547], [-4.229, 8.164, 20.776], [0.103, 0.648, 20.775], [-2.183, 4.335, 20.812], [-2.855, 11.43, 22.047], [1.341, 3.894, 21.988], [-0.8, 7.614, 21.988]]}, "structure_relaxed_in_r2scan": {"lattice_angstrom": [[4.858, 2.805, 0.0], [-6.478, 11.219, 0.0], [-1.437, 1.01, 38.504]], "species": ["Pd", "Pd", "Pd", "Pd", "Pd", "Pd", "Te", "Te", "Te", "Pd", "Te", "Te", "Te", "Zn", "Zn", "Zn", "Zn", "Zn", "Zn", "Zn", "Zn", "O", "O", "O", "O", "O", "O", "O", "O", "Zn", "Zn", "Zn", "Zn", "Zn", "Zn", "Zn", "Zn", "O", "O", "O", "O", "O", "O", "O", "O", "Zn", "Zn", "Zn", "Zn", "Zn", "Zn", "Zn", "Zn", "O", "O", "O", "O", "O", "O", "O", "O", "Zn", "Zn", "Zn", "Zn", "Zn", "Zn", "Zn", "Zn", "O", "O", "O", "O", "O", "O", "O", "O", "Zn", "Zn", "Zn", "Zn", "Zn", "Zn", "Zn", "Zn", "O", "O", "O", "O", "O", "O", "O", "O", "Zn", "Zn", "Zn", "Zn", "Zn", "Zn", "Zn", "Zn", "O", "O", "O", "O", "O", "O", "O", "O", "Zn", "Zn", "Zn", "Zn", "Zn", "Zn", "Zn", "Zn", "O", "O", "O", "O", "O", "O", "O", "O", "Zn", "Zn", "Zn", "Zn", "Zn", "Zn", "Zn", "Zn", "O", "O", "O", "O", "O", "O", "O", "O", "Zn", "Zn", "Zn", "Zn", "Zn", "Zn", "Zn", "Zn", "O", "O", "O", "O", "O", "O", "O", "O", "Pd", "Pd", "Pd", "Pd", "Pd", "Te", "Te", "Te", "Te", "Te", "Te", "Pd", "Pd", "Pd", "Pd", "Pd", "Pd", "Te", "Te", "Te", "Te", "Te", "Te", "Pd", "Pd", "Pd", "Pd", "Pd", "Pd", "Te", "Te", "Te", "Te", "Te", "Te"], "cartesian_positions_angstrom": [[-3.792, 11.639, -15.258], [-1.54, 7.742, -15.256], [-1.311, 13.014, -15.328], [2.948, 5.456, -15.349], [0.525, 4.057, -15.383], [0.882, 9.22, -15.318], [0.378, 1.553, -14.209], [-1.718, 5.179, -14.208], [-3.848, 9.008, -14.043], [-1.301, 10.472, -12.899], [-0.062, 8.174, -12.998], [-2.67, 12.694, -13.0], [1.7, 4.728, -12.901], [-4.889, 8.401, -10.774], [0.017, 5.601, -10.849], [1.617, 2.83, -10.85], [-3.146, 11.201, -10.762], [-1.593, 8.512, -10.764], [-3.256, 5.621, -10.677], [3.19, 5.587, -10.766], [-1.624, 14.011, -10.679], [-3.264, 9.34, -10.15], [-1.575, 12.17, -9.996], [0.032, 9.387, -9.995], [1.644, 0.941, -10.222], [3.244, 3.715, -10.082], [-1.605, 6.57, -10.222], [1.596, 6.569, -10.082], [-0.055, 3.712, -10.169], [-3.248, 9.347, -8.139], [-1.605, 12.16, -8.04], [0.01, 9.364, -8.039], [-4.852, 12.166, -8.191], [-1.608, 6.549, -8.191], [-0.017, 3.733, -8.173], [1.613, 6.547, -8.105], [3.235, 3.738, -8.106], [-6.458, 11.249, -7.505], [3.235, 5.611, -7.507], [-3.206, 5.617, -7.505], [-1.631, 8.405, -7.524], [-3.256, 11.219, -7.525], [-0.014, 5.602, -7.534], [1.603, 2.801, -7.535], [-4.839, 8.429, -7.453], [0.009, 11.226, -5.48], [-3.247, 11.224, -5.533], [1.634, 8.414, -5.52], [-1.622, 8.408, -5.532], [3.24, 5.612, -5.524], [-0.004, 5.606, -5.543], [0.005, 0.016, -5.52], [1.613, 2.806, -5.543], [-1.626, 12.163, -4.917], [1.623, 0.944, -4.911], [0.003, 9.342, -4.917], [-3.224, 9.36, -4.907], [1.614, 6.542, -4.918], [-1.611, 6.546, -4.91], [3.232, 3.739, -4.918], [0.0, 3.742, -4.916], [-1.619, 12.154, -2.929], [1.619, 0.935, -2.929], [0.0, 9.35, -2.929], [-3.239, 9.35, -2.929], [1.619, 6.545, -2.929], [-1.619, 6.545, -2.929], [3.239, 3.74, -2.929], [0.0, 3.74, -2.929], [0.0, 11.219, -2.296], [-3.239, 11.219, -2.296], [1.619, 8.415, -2.296], [-1.619, 8.415, -2.296], [3.239, 5.61, -2.296], [0.0, 5.61, -2.296], [0.0, 0.0, -2.296], [1.619, 2.805, -2.296], [0.0, 11.219, -0.316], [-3.239, 11.219, -0.316], [1.619, 8.415, -0.316], [-1.619, 8.415, -0.316], [3.239, 5.61, -0.316], [0.0, 5.61, -0.316], [0.0, 0.0, -0.316], [1.619, 2.805, -0.316], [-1.619, 12.154, 0.316], [1.619, 0.935, 0.316], [0.0, 9.35, 0.316], [-3.239, 9.35, 0.316], [1.619, 6.545, 0.316], [-1.619, 6.545, 0.316], [3.239, 3.74, 0.316], [0.0, 3.74, 0.316], [-1.619, 12.154, 2.296], [1.619, 0.935, 2.296], [0.0, 9.35, 2.296], [-3.239, 9.35, 2.296], [1.619, 6.545, 2.296], [-1.619, 6.545, 2.296], [3.239, 3.74, 2.296], [0.0, 3.74, 2.296], [0.0, 11.219, 2.929], [-3.239, 11.219, 2.929], [1.619, 8.415, 2.929], [-1.619, 8.415, 2.929], [3.239, 5.61, 2.929], [0.0, 5.61, 2.929], [0.0, 0.0, 2.929], [1.619, 2.805, 2.929], [-0.004, 11.226, 4.928], [-3.241, 11.215, 4.934], [1.622, 8.421, 4.914], [-1.63, 8.417, 4.919], [3.249, 5.603, 4.914], [-0.001, 5.606, 4.906], [0.007, -0.013, 4.927], [1.619, 2.789, 4.919], [-1.623, 12.149, 5.54], [1.616, 0.932, 5.539], [-0.0, 9.343, 5.507], [-3.24, 9.343, 5.539], [1.621, 6.542, 5.498], [-1.611, 6.54, 5.524], [3.236, 3.737, 5.507], [0.004, 3.743, 5.524], [-0.022, 9.343, 7.492], [3.229, 3.714, 7.492], [-1.598, 6.551, 7.51], [0.022, 3.745, 7.51], [-1.636, 12.138, 7.556], [1.615, 6.535, 7.467], [1.619, 0.92, 7.552], [-3.246, 9.346, 7.553], [-1.622, 2.808, 8.073], [-3.231, 5.595, 8.073], [-3.25, 11.206, 8.14], [-1.612, 8.398, 8.13], [-0.006, 11.188, 8.115], [1.615, 2.809, 8.129], [4.834, 2.804, 8.115], [0.021, 5.615, 8.157], [3.292, 5.57, 10.017], [1.62, 8.465, 10.018], [-1.666, 8.454, 10.153], [0.024, 11.187, 10.125], [1.638, 2.731, 10.152], [4.85, 2.827, 10.124], [-3.312, 11.168, 10.204], [0.026, 5.615, 10.14], [-3.264, 9.315, 10.685], [1.701, 6.581, 10.771], [1.585, 0.917, 10.686], [0.001, 3.736, 10.66], [-1.613, 6.533, 10.661], [-1.628, 12.14, 10.606], [0.018, 9.289, 10.718], [3.204, 3.771, 10.718], [2.659, 4.053, 12.804], [-0.009, 8.67, 12.803], [-0.173, 3.714, 12.793], [-1.718, 6.387, 12.793], [-1.364, 12.287, 12.696], [-2.796, 3.983, 12.892], [-4.064, 8.245, 13.642], [0.264, 0.753, 13.64], [-2.47, 11.649, 14.892], [1.268, 3.891, 14.941], [-0.843, 7.547, 14.941], [-0.418, 10.34, 16.031], [3.896, 2.863, 16.026], [1.265, 6.327, 16.178], [-2.893, 8.991, 16.025], [1.489, 1.394, 16.026], [-1.353, 4.816, 15.19], [-3.224, 6.086, 17.123], [-5.052, 10.159, 17.229], [-1.187, 2.559, 17.121], [-1.736, 9.581, 18.4], [2.584, 2.097, 18.399], [0.26, 5.746, 18.551], [-1.579, 12.164, 19.564], [2.585, 4.666, 19.596], [0.488, 8.299, 19.598], [-3.994, 10.765, 19.702], [0.188, 3.17, 19.514], [-2.006, 6.97, 19.515], [-4.216, 8.155, 20.786], [0.11, 0.664, 20.784], [-2.142, 4.357, 20.769], [-2.856, 11.426, 22.086], [1.374, 3.909, 21.933], [-0.774, 7.626, 21.934]]}}], "notes_on_the_results": {"notes": ["at hole barriers under 0.90 eV the Fermi level is inside r²SCAN's own valence band, whose holes may hold the barrier up", "the search could add or remove atoms at the chemical potentials given, as if from a reservoir, and the interface energy includes what that gained; had the two crystals been their only source, with pure elements left over, the same cells would give 1.28 J/m², or less if those elements reacted in turn"]}, "run_times": ["structure search with the learned potential PET-MAD, 2 runs (170 to 192 atoms): 1,010 s each on 16 vCPUs (AMD EPYC).", "r²SCAN relaxation in our DFT code, 2 runs (170 to 192 atoms): 160 to 191 s each on 16 vCPUs (AMD EPYC).", "r²SCAN single point in our DFT code (170 atoms): 2,271 s on 16 vCPUs (Intel Xeon).", "r²SCAN single point in our DFT code (192 atoms): 390 s on 16 vCPUs (AMD EPYC)."]}